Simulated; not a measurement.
{"step": "Al(C2H5)2F* → Al(C2H5)F* + C2H5*", "face": "IrAl(110)", "about": "Part of a network of reactions for the thermal atomic layer deposition of IrAl on itself. The slab was cut from the crystal at rev-vdW-DF2's lattice (a = 3.006 Å), and is 6.5 Å thick, with its lowest 50% of atoms held and Al and Ir outermost. In rev-vdW-DF2 it had the lowest surface energy, by only 1 to 3%, of 8 endings of 5 low-index faces that aren't polar, each in its smallest cell, at chemical potentials midway between those of the film's equilibria with its two neighbouring solids. In rev-vdW-DF2's tests of this slab with Cl, CO and an adatom, a finer k-mesh than the energies' moved an energy of adsorption by up to 0.04 eV (2.2%), a wider cell (where the site was the same) by 0.02 eV (1.0%), and more held layers by 0.08 eV (4.1%), where the percentages are of those energies' mean size.", "method": "Plane-wave PAW DFT in our DFT code. rev-vdW-DF2 made the structures and vibrations, from starts that learned potentials proposed, and r²SCAN+rVV10, optB88-vdW and RPBE are single points on those structures. optB88-vdW is close kin to rev-vdW-DF2, so their agreement shows little, and RPBE has no dispersion, so it binds large fragments too weakly. A star marks what is adsorbed. Each fragment is alone in its cell on a clean face, where a film that grows is crowded and rough. Energies are electronic, with no zero-point energy unless they say so. The slab is Al32Ir32, with its lowest 32 atoms held, in a cell of 1.02 nm² by 25 Å, with a dipole correction. Its k-mesh is 2×2 shifted for structures and 3×3 for energies, which are extrapolated from a Gaussian smearing of 0.2 eV. Each energy had a search for lower electronic states. rev-vdW-DF2's also tested for a magnet, and the other methods have spin only where it found one. Wavenumbers are with the slab held still, so by the reduced mass the stretch of a bond to one of its atoms is too low, by up to about half where that atom is much the lighter. Reactants and products are each at their lowest found, and apart, from runs that aren't among those timed here. Free molecules and solids were relaxed in rev-vdW-DF2 too, in cells and meshes of their own, and each method has one cutoff for them and the slab. Atoms count as bonded within 1.22 times the sum of their covalent radii plus 0.1 Å, and hollows of different stacking aren't told apart.", "search": "The learned potential PET-MAD began 18 scans and 40 guesses with the bonds half made, and refined the lowest, which it also tried at 24 other places. Another learned potential climbed from 32 copies of the lowest tops. DFT tried 2 of the lowest paths, and a lower one may exist. Moves between sites and conformers are taken to be faster than the step. One calculator jumped between all these structures, which is the likely cause of any warning on its trajectory's energy.", "known_errors": ["Against 15 barriers of small molecules on Ru, Rh, Ir and NiAl, derived from measurements (three are those of functionals that match molecular beams, one of them RPBE), the mean absolute error was 0.41 eV (46% of the mean size) in rev-vdW-DF2, 0.50 (55%) in r²SCAN+rVV10, 0.35 (39%) in optB88-vdW and 0.16 (18%) in RPBE. On average rev-vdW-DF2 put the 7 from the gas 0.56 eV (77%) too low, the 5 splittings on the surface 0.29 eV (31%) too low and the 3 recombinations 0.28 eV (22%) too high. In rev-vdW-DF2, 29 differences between them of over 0.2 eV (0.87 on average) were 58% off, and 86% had the right sign. So rev-vdW-DF2 missed our pass mark (0.2 eV and 25%, with differences under 50% off and 85% right in sign). RPBE met it. Trends between faces are barely tested. No measured case had a halogen, a precursor or a large ligand, or was on Mo or a silicide.", "In all 26 whole reactions that were checked against tabulated enthalpies (of metal halides, carbonyls and RuO₄), all four methods put the way from the gaseous precursor to the film too far uphill, by a mean 1.6 to 1.9 eV a molecule (47% to 57% of the mean size). Their spread doesn't show this error, and how it's shared among the steps is unknown.", "A random 162 steps were searched again on PET-MAD alone, about three times as hard and from another seed. In rev-vdW-DF2 its top was over 0.1 eV lower (about 14% of a typical barrier) in 24, and that much higher in 11. Only 10 of the lower ones were converged saddles that lead to the products, and those were at most 0.5 eV lower.", "As a test of the program alone, VASP made r²SCAN+rVV10 single points on the same structures for 1099 steps of smaller fragments without spin. Its barriers differed from our DFT code's by a mean 0.004 eV (0.6% of their mean size), and by at most 0.03."], "outcome": "The top is a saddle that was converged on DFT's forces, with a negative curvature along its mode. DFT relaxations from its two sides gave the structures before and after it. Those could stop at 0.05 eV/Å, so either may be a shelf and no true minimum.", "top_above_the_reactants_eV": {"rev-vdW-DF2": 0.15, "r²SCAN+rVV10": 0.16, "optB88-vdW": 0.15, "RPBE": 0.1, "range": "0.06 eV, 43% of their mean size (0.01 eV without RPBE)"}, "top_above_the_free_molecule_eV": {"rev-vdW-DF2": -2.11, "r²SCAN+rVV10": -2.47, "optB88-vdW": -2.1, "RPBE": -0.87, "range": "1.60 eV, 85% of their mean size (0.37 eV without RPBE)", "signs": "agree"}, "reaction_energy_eV": {"rev-vdW-DF2": -0.28, "r²SCAN+rVV10": -0.22, "optB88-vdW": -0.29, "RPBE": -0.43, "range": "0.21 eV, 69% of their mean size (0.07 eV without RPBE)", "signs": "agree"}, "rates": {"about": "By transition-state theory, at kT/h over the highest in free energy of the top and the two sides, with no tunnelling, diffusion or count of equivalent paths. Where two fragments meet, a constant is per site, and is to be multiplied by both coverages. The adsorbate's atoms vibrate harmonically on a rigid slab, with imaginary modes and those under 50 cm⁻¹ raised to that, which understates the entropy of what is loosely bound.", "°C": [200, 300, 400], "forward": {"rev-vdW-DF2_zero_point_change_to_the_top_eV": -0.01, "rev-vdW-DF2_prefactor_over_the_top_at_300_°C_per_s": "7.0e+12", "log10_rate_constant_per_s": {"rev-vdW-DF2": [11.3, 11.6, 11.8], "r²SCAN+rVV10": [11.2, 11.5, 11.7], "optB88-vdW": [11.4, 11.7, 11.9], "RPBE": [11.9, 12.1, 12.2], "range": [0.7, 0.6, 0.5], "range_without_RPBE": [0.2, 0.2, 0.2]}}, "backward": {"rev-vdW-DF2_zero_point_change_to_the_top_eV": 0.0, "rev-vdW-DF2_prefactor_over_the_top_at_300_°C_per_s": "5.9e+11", "log10_rate_constant_per_s": {"rev-vdW-DF2": [7.2, 8.0, 8.5], "r²SCAN+rVV10": [7.7, 8.4, 8.9], "optB88-vdW": [7.1, 7.9, 8.5], "RPBE": [6.1, 7.1, 7.8], "range": [1.6, 1.3, 1.1], "range_without_RPBE": [0.6, 0.5, 0.4]}}, "from_the_gas": {"about": "Of an ideal gas that is trapped at every collision, and then either leaves or takes this step, on 15 sites a nm².", "collisions_per_site_and_s_at_10_Pa": [7900.0, 7200.0, 6600.0], "log10_chance_per_collision": {"rev-vdW-DF2": [0.0, 0.0, 0.0], "r²SCAN+rVV10": [0.0, 0.0, 0.0], "optB88-vdW": [0.0, 0.0, 0.0], "RPBE": [0.0, -0.1, -0.6], "range": [0.0, 0.1, 0.6], "range_without_RPBE": [0.0, 0.0, 0.0]}}}, "in_rev-vdW-DF2": {"apart": {"Al(C2H5)2F*": "Al to 2 Al and 2 Ir; C to 1 Ir; F to 1 Al", "Al(C2H5)F*": "Al to 2 Al and 2 Ir; F to 1 Al", "C2H5*": "C to 1 Ir"}, "along_the_path": {"before": {"eV_against_the_top_on_the_structures_mesh": -0.05, "parting_Al1–C9_Å": 2.48, "bonded": "Al to 2 Al and 2 Ir; C to 1 Ir; F to 1 Al"}, "top": {"eV_against_the_top_on_the_structures_mesh": 0.0, "parting_Al1–C9_Å": 2.67, "bonded": "Al to 1 Al and 2 Ir; C to 1 Ir; F to 1 Al"}, "after": {"eV_against_the_top_on_the_structures_mesh": -0.06, "parting_Al1–C9_Å": 3.06, "bonded": "Al to 1 Al and 1 Ir; C to 1 Ir; F to 1 Al"}}, "at_the_top": {"bonds_to_the_slab_Å": {"Al1–Ir(s)": [2.39, 3.06], "Al1–Al(s)": [2.8], "C9–Ir(s)": [2.21], "F16–Al(s)": [1.95]}, "own_bonds_Å": {"Al1–C2": 1.98, "C2–C5": 1.54, "Al1–H10": 2.02, "C9–C12": 1.53, "Al1–F16": 1.81}, "bader_charge_e": 0.26, "bader_charges_e": {"Al1": 2.19, "C2": -0.66, "C5": 0.03, "C9": -0.16, "C12": 0.02, "F16": -0.95}, "work_function_eV": {"clean": 5.22, "with_it": 4.65}, "d_band_centre_of_the_bonded_atoms_when_clean_eV": -1.69, "largest_move_of_a_slab_atom_Å": 0.25, "wavenumbers_cm-1": "43i 47 60 74 81 99 151 169 197 229 242 255 274 307 315 412 509 594 611 618 904 936 938 964 983 993 1164 1198 1217 1330 1343 1365 1387 1394 1406 1436 1440 1452 2783 2862 2914 2915 2927 2942 2950 2967 2972 2984", "structure_Å": "Al1 0.00 0.00 2.03; C2 -0.32 0.88 3.77; H3 -1.34 0.64 4.13; H4 0.37 0.42 4.49; C5 -0.13 2.40 3.74; H6 0.87 2.69 3.36; H7 -0.87 2.89 3.08; H8 -0.24 2.85 4.74; C9 -1.64 -2.10 2.17; H10 -1.41 -1.21 2.81; H11 -0.86 -2.82 2.44; C12 -2.98 -2.58 2.74; H13 -3.80 -1.86 2.58; H14 -2.90 -2.74 3.83; H15 -3.29 -3.54 2.29; F16 1.14 -1.40 2.11; Al(s) 1.21 -1.72 0.19; Ir(s) -1.52 -1.71 0.00; Ir(s) 0.27 0.81 -0.20"}}, "notes": ["No barrier was sought between the gas and its adsorbed state."], "run_times": ["a search for a fragment's poses with the learned potential PET-MAD (80 atoms): 992 s on 16 vCPUs (Intel Xeon).", "a search for a step's saddles with the learned potential PET-MAD (80 atoms): 941 s on 16 vCPUs (AMD EPYC).", "rev-vdW-DF2 search for a saddle and its ends in our DFT code, with the learned potential PET-MAD choosing the steps (80 atoms): 712 s on 16 vCPUs (Intel Xeon).", "rev-vdW-DF2 relaxation of a slab in our DFT code (64 atoms): 18 s on 16 vCPUs (AMD EPYC).", "rev-vdW-DF2 single point on a slab in our DFT code, with a search for lower electronic states, 3 runs (64 to 80 atoms): 13 to 205 s each on 16 vCPUs (AMD EPYC).", "r²SCAN+rVV10 single point on a slab in our DFT code, with a search for lower electronic states, 2 runs (64 to 80 atoms): 79 to 390 s each on 16 vCPUs (AMD EPYC, Intel Xeon).", "optB88-vdW single point on a slab in our DFT code, with a search for lower electronic states, 2 runs (64 to 80 atoms): 30 to 57 s each on 16 vCPUs (AMD EPYC).", "RPBE single point on a slab in our DFT code, with a search for lower electronic states, 2 runs (64 to 80 atoms): 19 to 95 s each on 16 vCPUs (AMD EPYC, Intel Xeon).", "searches for saddles and their ends with a learned potential, and not DFT (80 atoms): 36 s on one shared H100.", "rev-vdW-DF2 force constants of an adsorbate by finite differences in our DFT code, 3 runs (80 atoms): 311 to 645 s each on 16 vCPUs (AMD EPYC, Intel Xeon)."]}